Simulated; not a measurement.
{"formula": "LiNbCl6", "space_group": "R-3", "property": "point defect", "of": {"defect": "Li vacancy"}, "method": {"name": "r²SCAN+rVV10 supercell at one k-point, searched from several starting structures in PBEsol, corrected for its size, and set against HSE06's band edges", "program": "VASP 6.6.1, with our DFT code for the band edges and the permittivity, and pydefect 0.10.1 for the correction", "known_error": "This sort of defect wasn't checked systematically, but donors' levels deeper than 0.1 eV were 0.4 eV from measured ones on average, and anion vacancies' 0.6 eV, and localised holes were up to 0.8 eV too deep; formation energies were 0.5 eV off for Schottky and Frenkel pairs, nearly all in halides, and a like calculation of neutral oxygen vacancies was 0.8 eV off."}, "notes": ["Charges from +1 to −1 were calculated, in a supercell of 48 atoms whose images lie 10.9 Å apart. There, at one mean-value k-point, away from Γ, VASP relaxed eight defect structures with PBEsol, and then, with r²SCAN+rVV10, the best at each charge that the defect held. A relaxation stops, often at its first step in the second functional, once it is predicted to gain under 4 meV more in the first or 8 meV in the second, and that gain is counted. One that runs out of steps may have up to 50 meV left. The size correction (after Kumagai and Oba) uses a static permittivity of 13.7 to 18.7 by axis.", "The remaining notes are on the crystal's structure and ground state.", "The gap of a halide in r²SCAN+rVV10 is typically 25 to 35% too narrow, by our tests."], "caution": "Some of these results are doubtful; see the notes after them.", "values": {"host_band_gap_eV": 3.13, "stable_charges": [1, 0, -1], "transition_levels": [{"charges": "+1/0", "above_valence_band_eV": 0.72, "below_conduction_band_eV": 2.41}, {"charges": "0/-1", "above_valence_band_eV": 0.92, "below_conduction_band_eV": 2.21, "kind": "hole localised at the defect"}], "formation_energy_with_fermi_level_at_valence_band_top_eV": {"+1": 0.71, "0": 1.43, "-1": 2.35}, "formation_energy_with_fermi_level_in_mid_gap_eV": 0.79, "growth_for_these_energies": {"favours_the_defect": "most", "chemical_potentials_from_elements_at_0_K_eV": {"Li": -3.05}, "in_equilibrium_with": ["the phases into which the crystal would decompose, in its place", "Cl₂ gas at 1000 K and 1 bar", "solid LiCl from the Materials Project"]}, "opposite_growth": {"chemical_potentials_from_elements_at_0_K_eV": {"Li": -2.87}, "in_equilibrium_with": ["the phases into which the crystal would decompose, in its place", "solid LiCl from the Materials Project", "solid NbCl₅ from the Materials Project", "solid NbCl₄ from the Materials Project"], "adds_to_formation_energy_eV": 0.18}, "unpaired_electrons": {"+1": 0, "0": 1, "-1": 0}, "capture_of_a_carrier": {"charge_before": 0, "captures": "electron", "zero_phonon_line_eV": 2.21, "relaxation_energy_eV": 1.34, "mean_phonon_energy_meV": 28, "huang_rhys_factor": 48.0, "classical_barrier_to_nonradiative_capture_eV": 0.14, "emission_peak_if_radiative_eV": 0.87, "emission_width_at_300_K_eV": 0.65}}, "structure": {"cell": {"a": 6.137, "c": 16.871}, "sites": [["Li", "3a", 0, 0, 0], ["Nb", "3b", 0, 0, 0.5], ["Cl", "18f", 0, 0.3153, 0.5805]], "relaxed_in": "r²SCAN+rVV10", "starting_structure": "a calculated one from the Alexandria database"}, "ground_state": {"method": "r²SCAN+rVV10", "program": "our DFT code", "energy_above_hull_meV_per_atom": 21, "magnetic_order": "none"}, "notes_on_the_results": {"notes": ["The perfect crystal gains by a distortion that a defect or a carrier set off in another calculation, so it is probably unstable at 0 K, and these numbers are for the undistorted form.", "Aligned by the mean electrostatic potential, HSE06's valence-band top lies 0.51 eV below r²SCAN+rVV10's, and its conduction-band bottom 0.28 eV above r²SCAN+rVV10's, whose gap is 2.33 eV with the supercell's settings. Unless it is said below, a deep level stays put while those edges move, so its depth changes by that edge's shift.", "At the level (0/−1) the hole is localised on a pair of Cl that were 3.36 Å apart. Its energy is taken from the orbital that it empties, in the distorted cell with that orbital filled, since r²SCAN would spread it out, and moves with the valence-band top from r²SCAN to HSE06.", "At a charge of −1, its 6 nearest Cl (at first 2.56 Å away) move by under 0.05 Å on average. At a charge of +1, one Cl atom nearby moves 1.3 Å, and then has 1 Cl at 1.98 Å. At a charge of 0 the defect has the localised hole. It is shared by two Cl, which close from 3.36 to 2.74 Å and hold 51% and 42% of its orbital.", "These energies put the crystal 21 meV per atom above its competing phases of other formulas, which is within the functional's error, so it is taken as level with them, which narrows the chemical potentials' range or fixes them.", "At a charge of 0 the defect can capture an electron from the conduction-band bottom, which frees 2.21 eV. The atoms then move, by 4.9 amu^½ Å in mass-weighted distance, and give 1.34 eV to phonons, so the emission peaks at 0.87 eV. Of that relaxation, 0.29 eV is the correction for the cell's size, mostly for the ions' polarisation beyond it. The motion and its forces are only those within the cell. By the forces that set off that motion, the phonons' mean energy is 28 meV, and so the Huang–Rhys factor is 48. That makes the band 0.46 eV wide at half its height in the cold, and 0.65 eV at 300 K. The two states' parabolas cross 0.14 eV up, which is the classical barrier to capture without light. Any error in HSE06's gap passes into these energies. Stiff modes rule the phonons' mean energy, so the Huang–Rhys factor is a lower bound. The electron is taken from its band's edge, though by this method it first traps itself in this crystal, by 0.26 eV, which would lower the zero-phonon line by as much. In our tests in GaN, this method's emission peaks were 0.15 to 0.9 eV too low.", "By this method a hole also traps itself in the perfect crystal, by 0.72 eV, so no more than the rest of its depth binds it to the defect.", "Cl₂ is taken as no richer than at 1000 K and 1 bar, and all else is at 0 K. With the Fermi level less than 0.78 eV below the conduction-band bottom its energy is below zero, so it would form until it had pushed the Fermi level back.", "By this method, the last hole at a charge of +1 is bound hardly more deeply, if at all, than one that traps itself in the perfect crystal, which gains 0.72 eV with its self-interaction avoided. So it may belong or pass to the host, and that charge may not be stable. The charge 0 is stable by only 0.10 eV, which is within this method's error, so it may not be stable at all. Only the nearest neighbours are listed, so longer bonds may be left out. HSE06 often makes so wide a gap too narrow, by a few tenths of an eV or, in the widest, by over 2 eV, so levels may lie further from one edge or both than is given, and one just inside the true gap may be missed. The edges' error also passes into the formation energies of charged states, and of those with a shallow or localised carrier."]}, "run_times": {"this_property": ["Our DFT code, r²SCAN single point, 2 runs (8 atoms): 3 s (4×4×4 k-mesh) and 5 s (6×6×6 k-mesh) on 4 vCPUs (Intel Xeon).", "Our DFT code, r²SCAN single point with band energies, 4 runs (8 atoms): from 4 s (4×4×4 k-mesh, bands at 26 k-points) to 5 s (4×4×4 k-mesh, bands at 30 k-points) on 4 vCPUs (Intel Xeon), summing to 18 s.", "Our DFT code, HSE06 single point with band energies (8 atoms, 4×4×4 k-mesh, bands at 3 k-points): 22 s on 16 vCPUs (AMD EPYC).", "Our DFT code, r²SCAN DFPT Γ-point phonons, permittivity and Born charges with their ground state (8 atoms, 98 k-points, further k-points of its own for the field's response): 18 s on 16 vCPUs (AMD EPYC).", "pydefect, finite-size charge corrections, 11 runs: 2 to 3 s each on 4 vCPUs, summing to 27 s.", "Its runs, timed or not, include those on the perfect crystal, and any on an element, but not those behind its hull of competing phases."]}}